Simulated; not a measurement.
{"formula": "Ca2MgAs2", "space_group": "Cmc2_1", "property": "dielectric response", "method": {"name": "r²SCAN perturbation theory for the field, and r²SCAN+rVV10 finite displacements for the vibrations, at 0 K", "program": "dft", "known_error": "In our tests against measurements, in r²SCAN, electronic permittivities of main-group and closed-shell compounds were typically 4% too high (65 crystals), and static ones under 20 were 4% off (85, mostly measured at room temperature)."}, "notes": ["The indices and the reflectance, at normal incidence, hold well below the gap and above the vibrations, and the polarisability is by Clausius and Mossotti's relation. A single permittivity is a mean over directions, and the single index and the reflectance follow from the mean electronic permittivity. The principal indices are listed lowest first, and the birefringence is their spread.", "Tensors have x along a and y in the plane of a and b, and a Born tensor is that of the atom at its site's listed position, with a row for each direction of the field. An element's sites are numbered in the structure's order.", "The listed frequencies are harmonic, at Γ and transverse, with each degenerate set given once. Stability away from Γ wasn't calculated.", "The static permittivity is for a cell that keeps its shape, so it leaves out any part from a piezoelectric strain.", "The remaining notes are on the crystal's structure and ground state.", "The gap in r²SCAN+rVV10 is typically 20 to 30% too narrow, by our tests."], "structure": {"cell": {"a": 4.284, "b": 16.198, "c": 7.205}, "sites": [["Ca", "4a", 0, 0.0345, 0], ["Ca", "4a", 0, 0.2013, 0.3364], ["Mg", "4a", 0, 0.4022, 0.157], ["As", "4a", 0, 0.1767, 0.7513], ["As", "4a", 0, 0.4383, 0.7918]], "relaxed_in": "r²SCAN+rVV10", "starting_structure": "a calculated one, made by putting other elements into a structure from the Materials Project or the Crystallography Open Database and relaxing it with the learned potential PET-OMat"}, "values": {"static_permittivity": 14.8, "electronic_permittivity": 7.78, "ionic_permittivity": 7.01, "refractive_index": 2.79, "principal_refractive_indices": [2.779, 2.789, 2.798], "birefringence": 0.019, "reflectance_below_the_gap": 0.223, "electronic_polarisability_Å3_per_formula_unit": 20.7, "static_permittivity_tensor": [[14.3, 0, 0], [0, 15.0, 0], [0, 0, 15.0]], "electronic_permittivity_tensor": [[7.83, 0, 0], [0, 7.78, 0], [0, 0, 7.72]], "born_charges_e": [{"site": "Ca1", "mean": 2.05, "tensor": [[2.29, 0, 0], [0, 1.6, -0.15], [0, -0.14, 2.27]]}, {"site": "Ca2", "mean": 2.36, "tensor": [[2.33, 0, 0], [0, 2.81, -0.33], [0, -0.39, 1.92]]}, {"site": "Mg", "mean": 1.63, "tensor": [[1.76, 0, 0], [0, 1.53, -0.07], [0, 0.11, 1.61]]}, {"site": "As1", "mean": -2.99, "tensor": [[-3.15, 0, 0], [0, -3.13, -0.2], [0, -0.05, -2.71]]}, {"site": "As2", "mean": -3.05, "tensor": [[-3.24, 0, 0], [0, -2.81, 0.43], [0, 0.16, -3.09]]}], "infrared_active_frequencies_cm-1": [93, 103, 116, 117, 125, 135, 148, 158, 160, 168, 173, 187, 190, 192, 192, 196, 220, 221, 279, 292, 306, 313], "permittivity_that_each_adds": [0.15, 0.04, 0.48, 0.24, 0.12, 0.25, 0.25, 0.0, 0.03, 0.47, 0.35, 1.29, 0.23, 1.65, 0.87, 0.0, 0.22, 0.01, 0.02, 0.1, 0.02, 0.23], "other_optical_frequencies_cm-1": [109, 128, 155, 167, 313], "highest_polar_longitudinal_frequency_cm-1": 334}, "ground_state": {"method": "r²SCAN+rVV10", "program": "dft", "energy_above_hull_meV_per_atom": 0, "magnetic_order": "none"}, "notes_on_the_results": {"notes": ["Of the 7.01 that the ions add to the mean permittivity, 1.65 comes from the vibration at 192 cm⁻¹ (kinetic energy 69% Ca and 31% As), 1.29 from that at 187 cm⁻¹ (54% Ca and 43% As) and 0.87 from that at 192 cm⁻¹ (67% Ca and 26% As). The lowest vibration that adds 0.1 or more is at 93 cm⁻¹ (77% As and 18% Ca), and adds 0.15. The polar vibrations' mean frequency, weighted by what each adds and taken over inverse squares, is 165 cm⁻¹.", "The lowest optical vibration's kinetic energy is 77% As and 18% Ca, and the highest one's 82% Mg and 15% As."]}, "run_times": {"this_property": ["r²SCAN+rVV10 finite-difference Γ-point phonons with their ground state (10 atoms, 60 k-points): 50 s on 16 vCPUs (AMD EPYC).", "r²SCAN DFPT permittivity and Born charges with their ground state (10 atoms, 60 k-points, further k-points of its own for the field's response): 27 s on 16 vCPUs (AMD EPYC).", "Together these used 21 vCPU-minutes."]}}